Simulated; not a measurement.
{"stack_from_the_bottom_up": "RuAl(110) | RhAl(110)", "subject": "The electrical resistance and the adhesion of a clean, sharp join of two conductors, as at the floor of a via in a chip's wiring.", "series": ["Sharp joins with RuAl(110) (what changes is the other conductor, and with it the match of the lattices)", "Sharp joins with RhAl(110) (what changes is the other conductor, and with it the match of the lattices)"], "method": {"structure": "Plane-wave PAW r²SCAN in our DFT code, at 0 K, with a smooth cutoff centred on 450 eV and no spin–orbit coupling. The slab has 40 atoms and 25 Å², with vacuum beyond it and a dipole correction. Its crystals share one plane lattice, at which each bulk was relaxed along the normal. Each lead's outer planes keep that bulk's spacing, and the upper ones move as one block. The rest was relaxed with 32 k-points in the plane and 0.2 eV of Gaussian smearing, without spin.", "search": "The learned potentials PET-MAD-XS and PET-MAD proposed forms, in 360 relaxations and short anneals. Those varied each crystal's translation and twin, and the number of each lead's atoms at its face (by whole formula units), which come from or go to its bulk. 2 of 2 independent searches ended within 0.01 J/m² of PET-MAD's lowest. r²SCAN relaxed 1 form, and the lowest that kept both leads' crystals whole is given. The faces, their terminations and orientation, and the repeat were chosen, and not searched. The interfaces were kept sharp, so mixing and reaction weren't tried.", "resistance": "Landauer transmission at zero bias between two semi-infinite perfect crystals, from plane-wave PAW DFT in our DFT code, in r²SCAN, PBEsol and LAK (the meta-GGA of Lebeda, Aschebrock and Kümmel), all on one structure. The junction's potential comes from a slab of 80 atoms, with about 15 Å or more of each crystal, k-points that span 38 Å or more, a Gaussian smearing of 0.1 eV and no search for lower electronic states. Each crystal's potential comes from a bulk run of its own. The plane waves fade out smoothly around 450 eV in r²SCAN, 360 eV in PBEsol and 570 eV in LAK. The conductance per area, G, is averaged over the electrons' energies at 300 K, with the atoms at rest, and is summed over 1,484 inequivalent k-points in r²SCAN, which the program refined. With G₁ and G₂ the perfect crystals' ballistic conductances, the specific resistance is 1/G − (1/G₁ + 1/G₂)/2, a formula that takes the arriving electrons' directions to be randomised. 1 fΩ m² is 10⁻¹⁵ Ω m².", "adhesion": "The work of adhesion parts two materials. A bare lead is left with a perfect, pure face, for which any atoms come from or go to its bulk. Each half keeps the stack's plane lattice, and was shaken and relaxed by r²SCAN, with no search for reconstructions. The energies are single points with 66 k-points and 0.15 eV of smearing, extrapolated to none, each with a search for lower electronic states, which tries other magnetic orders in r²SCAN only. PBEsol and RPBE use r²SCAN's structures, scaled evenly to their own mean volume of the two leads."}, "checks_and_errors": {"resistance": "This method missed its lab check. On sharp joins of 27 pairs of elemental metals, the main method differed from the resistances measured in cold, mostly sputtered multilayers by a factor of 1.8 on average, with 16 too high, and several off by over threefold. A magnet counted by a quarter of the sum of its two spins' resistances. Without the 4 pairs that mix most in those samples the mean factor was 1.6. Where two pairs' measurements differ by over 75%, it ordered them rightly 83% of the time. Through a layer of h-BN it was many orders of magnitude under the one measurement, whose transferred sheet may not have been in clean contact. We found no usable measurement for a conducting liner, a residue or a compound's join. As a second code, SIESTA with TBtrans repeated 88 of our smaller junctions in PBEsol, on the same structures and by the same formula. Of those, 53 had a liner or residue, and 81 were drawn at random. It gave no result on 2 more. It hadn't finished 2 more. Our DFT code's whole resistance differed from SIESTA's by a median 1.9%, and by at most 17%.", "adhesion": "Works of adhesion missed our lab check, on 12 similar pairs, nearly all with Cu. Clean cells at 0 K differed from the measurements, most of which were made hot, by 99% of their size on average (10 too high).", "our_tests_of_these_stacks": "In 12 stacks, longer leads with refined k-points moved the resistance by under 4%, but by 9% through graphene. In eight, denser k-points moved the work by under 1%. Relaxing 4 Å more of each lead moved the work by up to 3%, and the resistance by up to 4% in six joins and by 5, 9 and 21% through three crystalline films. In 12 joins drawn at random, a search of twice the effort from another seed found a form over 0.01 J/m² lower once, by 0.02 J/m². Another orientation can change both values far more. ", "limits": "A real join is often rough, mixed or contaminated. A small repeat has no widely spaced misfit dislocations, and fixes the crystals' orientation and strain."}, "layers_in_r²SCAN": {"lower RuAl": {"crystal": "CsCl type", "surface_cells": 2, "principal_strains_in_the_plane_percent": [-0.1, -0.1], "strain_along_the_normal_percent": 0.1}, "upper RhAl": {"crystal": "CsCl type", "surface_cells": 2, "principal_strains_in_the_plane_percent": [0.1, 0.1], "strain_along_the_normal_percent": -0.1, "least_angle_between_its_closest_rows_and_those_of_the_crystal_below_deg": 0}, "atoms_added_to_the_lower_and_the_upper_lead's_perfect_face": [0, 0]}, "resistance": {"by_method": {"r²SCAN": {"specific_resistance_fOhm_m2": 2.74, "conductance_per_fOhm_m2": 0.2308, "perfect_crystal's_ballistic_conductance_per_fOhm_m2": {"lower RuAl": 1.35, "upper RhAl": 0.409}, "percent_of_channels_reflected": {"lower RuAl": 82.9, "upper RhAl": 43.5}, "percent_that_must_reflect_for_want_of_a_channel_at_the_same_wavevector_of_this_cell": {"lower RuAl": 70.0, "upper RhAl": 1.0}, "program's_estimate_of_the_k_sum's_error_in_the_conductance_percent": 0.8}, "PBEsol": {"specific_resistance_fOhm_m2": 2.68, "conductance_per_fOhm_m2": 0.2357, "perfect_crystal's_ballistic_conductance_per_fOhm_m2": {"lower RuAl": 1.36, "upper RhAl": 0.418}, "percent_of_channels_reflected": {"lower RuAl": 82.6, "upper RhAl": 43.6}, "percent_that_must_reflect_for_want_of_a_channel_at_the_same_wavevector_of_this_cell": {"lower RuAl": 69.0, "upper RhAl": 1.0}, "program's_estimate_of_the_k_sum's_error_in_the_conductance_percent": 0.8}, "LAK": {"specific_resistance_fOhm_m2": 2.89, "conductance_per_fOhm_m2": 0.2209, "perfect_crystal's_ballistic_conductance_per_fOhm_m2": {"lower RuAl": 1.35, "upper RhAl": 0.394}, "percent_of_channels_reflected": {"lower RuAl": 83.6, "upper RhAl": 44.0}, "percent_that_must_reflect_for_want_of_a_channel_at_the_same_wavevector_of_this_cell": {"lower RuAl": 71.0, "upper RhAl": 1.0}, "program's_estimate_of_the_k_sum's_error_in_the_conductance_percent": 0.8}}, "range_across_methods_as_percent_of_their_mean": 7.6, "what_it_adds_to_a_via_of_10_by_10_nm_in_r²SCAN_ohm": 27.4, "specific_resistance_if_the_join_scattered_every_electron_at_random_from_r²SCAN's_leads_fOhm_m2": 1.59}, "adhesion": {"lower RuAl | upper RhAl": {"work_of_adhesion_J_m2": {"r²SCAN": 4.75, "PBEsol": 4.86, "RPBE": 3.96}, "work_functions_of_the_parted_faces_in_r²SCAN_eV": {"lower half": 4.78, "upper half": 4.91}}}, "with_copper_for_comparison": {"Cu(111) | RuAl(110)": {"specific_resistance_fOhm_m2": {"r²SCAN": 1.05, "PBEsol": 1.0, "LDA": 0.997}, "work_of_adhesion_J_m2": {"r²SCAN": 3.15, "PBEsol": 3.33, "RPBE": 2.43}, "notes": ["r²SCAN's resistance is with spin, and with moments of up to 0.3 μB at or near the join. Without spin the same structure has 1.02 fΩ m² (4% less). PBEsol and LDA lost those moments, which may be an artefact of r²SCAN, so the value without spin is the one to compare across methods."]}}, "bonds_and_charges_in_r²SCAN": {"lower RuAl | upper RhAl": {"spacing_of_the_two_first_layers_A": 2.11, "their_ranges_of_heights_A": [0.07, 0.09], "pairs_of_the_two_materials": {"Al-Al": {"shortest_A": 2.97}, "Al-Rh": {"shortest_A": 2.65, "within_3.16_A": {"per_nm2": 15.9, "mean_A": 2.65}}, "Ru-Al": {"shortest_A": 2.52, "within_3.19_A": {"per_nm2": 15.9, "mean_A": 2.52}}, "Ru-Rh": {"shortest_A": 2.99, "within_3.44_A": {"per_nm2": 15.9, "mean_A": 2.99}}}, "atoms_at_the_interface": {"lower RuAl": {"Al": {"atoms": 2, "mean_bader_charge_e": 2.12, "mean_hirshfeld_moment_muB": 0.0}, "Ru": {"atoms": 2, "mean_bader_charge_e": -2.29, "mean_hirshfeld_moment_muB": 0.0}}, "upper RhAl": {"Rh": {"atoms": 2, "mean_bader_charge_e": -2.05, "mean_hirshfeld_moment_muB": 0.0}, "Al": {"atoms": 2, "mean_bader_charge_e": 2.14, "mean_hirshfeld_moment_muB": 0.0}}}}, "the leads' deeper relaxed planes": {"lower RuAl": {"Al": {"atoms": 4, "mean_bader_charge_e": 2.13, "mean_hirshfeld_moment_muB": 0.0}, "Ru": {"atoms": 4, "mean_bader_charge_e": -2.15, "mean_hirshfeld_moment_muB": -0.02}}, "upper RhAl": {"Rh": {"atoms": 4, "mean_bader_charge_e": -2.09, "mean_hirshfeld_moment_muB": 0.0}, "Al": {"atoms": 4, "mean_bader_charge_e": 2.15, "mean_hirshfeld_moment_muB": 0.0}}}, "net_bader_charge_e_per_nm2": {"lower RuAl": -1.7, "upper RhAl": 1.7}}, "notes": ["r²SCAN found moments of up to 0.3 μB in the stack and 0.4 μB in the lower half, counting the slab's far faces. The other methods' single points lost them, so those moments may be an artefact of r²SCAN."], "structure": {"about": "The relaxed slab. Its first 8 atoms and its next 8 are perfect crystal, which the lower and the upper lead continue.", "cell_A": [[5.1629, 0.0, 0.0], [1.721, 4.8676, 0.0], [0.0, 0.0, 33.0]], "atoms_A": [["Al", 2.581, 0.0, 8.61], ["Al", 0.86, 2.434, 8.61], ["Ru", 0.0, 0.0, 8.61], ["Ru", 3.442, 2.434, 8.61], ["Al", 2.581, 3.651, 6.5], ["Al", 4.302, 1.217, 6.5], ["Ru", 5.163, 3.651, 6.5], ["Ru", 1.721, 1.217, 6.5], ["Rh", 1.718, 1.215, 23.335], ["Rh", 5.16, 3.649, 23.335], ["Al", 4.3, 1.215, 23.335], ["Al", 2.579, 3.649, 23.335], ["Rh", 3.439, 2.432, 25.44], ["Rh", -0.003, -0.002, 25.44], ["Al", 0.858, 2.432, 25.44], ["Al", 2.579, -0.002, 25.44], ["Al", 2.58, 3.65, 14.886], ["Al", 4.301, 1.216, 14.886], ["Ru", 5.162, 3.65, 14.955], ["Ru", 1.72, 1.216, 14.955], ["Al", 0.859, 2.433, 12.833], ["Al", 2.58, -0.001, 12.833], ["Ru", 3.441, 2.434, 12.806], ["Ru", -0.001, 0.0, 12.806], ["Al", 4.301, 1.216, 10.704], ["Al", 2.58, 3.65, 10.704], ["Ru", 1.72, 1.216, 10.712], ["Ru", 5.162, 3.65, 10.712], ["Rh", 3.439, 2.432, 17.077], ["Rh", -0.003, -0.002, 17.077], ["Al", 0.858, 2.432, 16.985], ["Al", 2.579, -0.001, 16.985], ["Rh", 5.16, 3.649, 19.15], ["Rh", 1.718, 1.215, 19.15], ["Al", 2.579, 3.649, 19.123], ["Al", 4.3, 1.215, 19.123], ["Rh", -0.003, -0.002, 21.239], ["Rh", 3.439, 2.432, 21.239], ["Al", 2.579, -0.002, 21.238], ["Al", 0.858, 2.432, 21.238]]}, "run_times": ["r²SCAN relaxation of a bulk crystal, in our DFT code, 2 runs (2 atoms): 8 to 11 s each on 16 vCPUs (AMD EPYC, Intel Xeon).", "r²SCAN relaxation of the bulk crystals on their common plane lattice, in our DFT code (2 atoms): 29 s on 16 vCPUs (Intel Xeon).", "search for the stack's forms with the learned potentials PET-MAD-XS and PET-MAD, 2 runs (40 atoms): 138 to 180 s each on 16 vCPUs (AMD EPYC).", "r²SCAN relaxation of the stack, in our DFT code (40 atoms): 103 s on 16 vCPUs (Intel Xeon).", "r²SCAN single point, in our DFT code, 4 runs (20 to 40 atoms): 127 to 602 s each on 16 vCPUs (AMD EPYC, AMD EPYC 9755, Intel Xeon).", "r²SCAN relaxation of one of the parted halves, in our DFT code, 3 runs (20 atoms): 17 to 97 s each on 16 vCPUs (AMD EPYC, Intel Xeon).", "PBEsol relaxation of a bulk crystal, in our DFT code, 2 runs (2 atoms): 8 to 9 s each on 16 vCPUs (AMD EPYC).", "PBEsol single point, in our DFT code, 3 runs (20 to 40 atoms): 72 to 164 s each on 16 vCPUs (AMD EPYC, Intel Xeon).", "RPBE relaxation of a bulk crystal, in our DFT code, 2 runs (2 atoms): 9 to 11 s each on 16 vCPUs (AMD EPYC).", "RPBE single point, in our DFT code, 3 runs (20 to 40 atoms): 78 to 367 s each on 16 vCPUs (Intel Xeon).", "r²SCAN transmission in our DFT code (80 atoms): 270 s on 32 vCPUs (AMD EPYC).", "r²SCAN transmission in our DFT code (80 atoms): 105 s on one H100.", "PBEsol transmission in our DFT code (80 atoms): 206 s on 32 vCPUs (AMD EPYC).", "PBEsol transmission in our DFT code (80 atoms): 101 s on one H100.", "LAK transmission in our DFT code, 2 runs (80 atoms): 38 to 142 s each on one H100."]}